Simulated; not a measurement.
{"formula": "C6H4Cl2N2O2", "space_group": "P2_1/c", "property": "refractive index and optical absorption", "method": {"name": "r²SCAN+rVV10 by independent particles, moved to HSE06's gap, without excitons, local fields, phonons or spin–orbit coupling", "program": "dft", "known_error": "In our tests on three crystals of molecules or rare-gas atoms the refractive index was 6 to 9% too high, partly because their relaxed cells are denser than the measured ones."}, "notes": ["Local fields, which are strong in a molecule or a molecular ion, would lower the index most along its bonds, and can halve the birefringence, though they hardly changed a carbonate's.", "The onsets rest on HSE06's gap, which is too narrow in such crystals, and leave out excitons, which lower a real edge and so take back much of that error, or reverse it. In our two tests, that gap lay 0.3 and 0.4 eV above the measured edge of absorption.", "Coordinates of k are in the reciprocal axes of the conventional cell."], "caution": "Some of these results are doubtful; see the notes after them.", "structure": {"cell": {"a": 7.379, "b": 9.41, "c": 12.332, "beta": 119.47}, "sites": [["C", "4e", 0.1793, 0.1338, 0.4658], ["C", "4e", 0.1855, 0.0511, 0.372], ["C", "4e", 0.2392, 0.0722, 0.5789], ["C", "4e", 0.25, 0.5877, 0.8932], ["C", "4e", 0.3104, 0.5684, 0.103], ["C", "4e", 0.3181, 0.6541, 0.0099], ["H", "4e", 0.2342, 0.1313, 0.6523], ["H", "4e", 0.2555, 0.6478, 0.8202], ["H", "4e", 0.3875, 0.6611, 0.4522], ["H", "4e", 0.438, 0.6616, 0.6066], ["O", "4e", 0.3653, 0.5428, 0.3024], ["O", "4e", 0.4344, 0.7538, 0.7484], ["N", "4e", 0.3733, 0.6213, 0.2236], ["N", "4e", 0.3845, 0.7114, 0.5241], ["Cl", "4e", 0.0981, 0.1916, 0.9393], ["Cl", "4e", 0.1148, 0.1231, 0.2284]], "relaxed_in": "r²SCAN+rVV10", "starting_structure": "a measured one from the Crystallography Open Database"}, "values": {"refractive_index_at_long_wavelengths": 1.93, "electronic_permittivity": 3.74, "refractive_index_at_589_nm": 2.1, "refractive_index_at_589_nm_by_polarisation": {"at 19° from a": 1.6, "along b": 2.16, "at 11° from c": 2.46}, "birefringence_at_long_wavelengths": 0.559, "birefringence_at_589_nm": 0.86, "abbe_number": null, "onset_of_direct_absorption_at_1_per_μm_eV": 2.59, "onset_above_band_gap_eV": 0.09, "onset_of_direct_absorption_at_10_per_μm_eV": 2.69, "direct_absorption_at_589_nm_per_μm": 0, "efficiency_of_an_ideal_solar_cell_0.5_μm_thick_by_direct_absorption_percent": 9.0}, "ground_state": {"method": "r²SCAN+rVV10", "program": "dft", "energy_above_hull_meV_per_atom": 400, "magnetic_order": "none"}, "notes_on_the_results": {"notes": ["Every transition is moved up by 0.69 eV, which makes the least direct gap 2.52 eV, as in HSE06. The band gap in HSE06 is 2.49 eV, and without phonons nothing is absorbed between the two.", "The transition across r²SCAN+rVV10's least direct gap, at the zone-boundary point k = (0.5, 0, 0), is forbidden or nearly so: its Kane energy 2|p|²/m is under 0.01 eV. The first transition at that point whose mean Kane energy is 1 eV or more lies 1.40 eV higher.", "Some polarisation reaches 1 per μm at 2.57 eV, but from 3.26 to 3.74 eV none does, and only at 4.03 eV do they all. The first polarisation lies at 11° from c and the last at 6° from a, 78° apart. In between, the strongest absorption falls back to 0.00 per μm, at 3.40 eV.", "Up to 10 eV, the mean ε₂, smoothed by 0.1 eV, has 6 peaks, of which the lowest in energy and the most prominent are 4.2 at 2.8 eV, 6.3 at 4.1 eV, 6.3 at 5.2 eV and 2.0 at 6.3 eV.", "The mean index rises by 0.3750 from 656 to 486 nm, for an Abbe number of 2.9, which doesn't count, since the crystal absorbs at or near those wavelengths.", "Sunlight (AM1.5G) offers 6.3 mA/cm² above the band gap of 2.49 eV, of which a film 500 nm thick on a mirror, with no reflection at its front, absorbs 4.5. With only the radiative loss of a perfect absorber with that gap, a film's efficiency would be 9.0%.", "A weaker band lies below the main absorption, and the onset at 1 per μm may be either's.", "The remaining notes are on the crystal's structure and ground state.", "In our tests on crystals of molecules, so narrow a gap in r²SCAN+rVV10 was typically 25 to 40% narrower than HSE06's, which may itself be too narrow."]}, "run_times": {"this_property": ["HSE06 single point with band energies (64 atoms, 12 k-points, bands at 7 k-points): 71 s on 32 vCPUs (Intel Xeon).", "r²SCAN+rVV10 single point with independent-particle optics (64 atoms, 24 k-points, 12-point k-mesh for the optics, 298 bands, k·p interpolation between the k-points): 47 s on 16 vCPUs (AMD EPYC).", "r²SCAN+rVV10 single point with independent-particle optics (64 atoms, 24 k-points, 1 k-point for the optics, 86 empty bands): 22 s on 16 vCPUs (AMD EPYC).", "Together these used 56 vCPU-minutes."]}}